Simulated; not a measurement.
{"formula": "CrVO4", "space_group": "Cmcm", "property": "surface energy and band edges", "of": {"face": "(0 0 1)", "termination": "half a plane of Cr, with O at 0.18 Å beneath it as cut"}, "method": {"name": "r²SCAN+U (U = 1 eV on Cr and 1 eV on V) on a slab, with HSE06 for the band edges that are marked so", "program": "dft", "known_error": "Magnets with a gap are untested, and on ten faces of other crystals ionisation energies were on average 0.8 eV too low in r²SCAN and 0.4 eV off in HSE06, and up to 1.7 and 1.1 too low. No slab in those tests had a U."}, "notes": ["The slab was started in the crystal's magnetic order, and no other was tried at the face.", "The band edges are the crystal's own, and leave out the face's states in the gap.", "The moments are sizes, for each element's outermost atoms, however deep those lie. Each is within a sphere whose radius is about 0.4 of its atom's shortest bond, so a change in that bond at the face changes the value by that alone.", "The cut leaves half of one plane on each side, and a face that ends in a whole plane can have very different values.", "The cut breaks 13.1 Cr–O (1.96 to 2.00 Å) bonds per nm², for the two new faces together.", "With a U, the d or f electrons at a face may have several states, and no other was sought.", "The slab is bare and stoichiometric. A learned potential (PET-OMat) chose its cut and starting positions, from which r²SCAN+U relaxed it, with its middle held. A reconstruction may have been missed.", "The remaining notes are on the crystal's structure and ground state.", "In our tests on oxides, the gap in r²SCAN with a U missed measured ones by 0.5 eV on average, and was about as often too wide as too narrow.", "r²SCAN+U can choose the wrong magnetic order, or give one to a crystal that really has none."], "caution": "Some of these results are doubtful; see the notes after them.", "structure": {"cell": {"a": 5.57, "b": 8.249, "c": 6.014}, "sites": [["Cr", "4a", 0, 0, 0], ["V", "4c", 0, 0.3561, 0.25], ["O", "8f", 0, 0.2362, 0.0297], ["O", "8g", 0.2349, 0.9787, 0.25]], "relaxed_in": "r²SCAN+U (U = 1 eV on Cr and 1 eV on V)", "starting_structure": "a measured one from the Crystallography Open Database", "slab": {"atoms": 72, "thickness_A": 18.0, "surface_cell": {"a": 4.98, "b": 9.32, "gamma": 97.8}}}, "values": {"surface_energy_J_per_m2": 1.15, "ionisation_energy_eV": 6.52, "electron_affinity_eV": 4.09, "ionisation_energy_hse06_eV": 7.46, "electron_affinity_hse06_eV": 3.68, "gap_at_face_eV": 1.91, "filled_surface_states_above_valence_top_eV": 0.2, "empty_surface_states_below_conduction_bottom_eV": 0.33, "tensile_surface_stress_averaged_over_directions_N_per_m": 0.1, "outer_atoms_move_out_from_slab_middle_A": {"Cr": -0.35}, "moment_within_spheres_of_topmost_atoms_μB": {"Cr": 2.28}, "their_moment_within_spheres_in_the_crystal_μB": {"Cr": 2.38}}, "ground_state": {"method": "r²SCAN+U", "program": "dft", "energy_above_hull_meV_per_atom": 0, "magnetic_order": "antiferromagnetic"}, "notes_on_the_results": {"notes": ["Relaxing moves O atoms by up to 1.4 Å, so the values are of a face that has rearranged, and may no longer end as it was cut."]}, "run_times": {"this_property": ["The learned potential PET-OMat, first guess at the structure, which DFT may not use (12 atoms): 12 s on 4 vCPUs (Intel Xeon).", "The learned potential PET-OMat, screening and relaxations of candidate slabs, 3 runs (at most 96 atoms): from 2.6 min (1 face) to 7.5 min (13 faces) on 16 vCPUs, summing to 13 min.", "r²SCAN+U relaxation in a fixed cell, 8 runs (spin-polarised, cell with vacuum): from 44 s (48 atoms, 8 k-points, 6 steps) to 1.9 min (84 atoms, 10 k-points, 6 steps) on 16 vCPUs (AMD EPYC), summing to 11 min.", "r²SCAN+U single point, 14 runs (spin-polarised): from 13 s (24 atoms, 60 k-points) to 2.7 min (84 atoms, 18 k-points, cell with vacuum) on 16 vCPUs (AMD EPYC), summing to 12 min.", "r²SCAN+U single point, 2 runs (12 atoms, spin-polarised): 18 s (96 k-points) and 22 s (100 k-points) on 4 vCPUs (AMD EPYC).", "r²SCAN+U single point with band energies, 4 runs (spin-polarised, cell with vacuum): from 2.0 min (72 atoms, 15 k-points, bands at 22 k-points) to 3.2 min (60 atoms, 16 k-points, bands at 29 k-points) on 16 vCPUs (AMD EPYC), summing to 11 min.", "r²SCAN+U single point with band energies (12 atoms, 64 k-points, bands at 1 k-point, spin-polarised): 12 s on 4 vCPUs (AMD EPYC).", "HSE06 single point with band energies (12 atoms, 64 k-points, bands at 3 k-points, spin-polarised): 34 s on 16 vCPUs (AMD EPYC).", "HSE06 single point, 3 runs (6 k-points, spin-polarised, cell with vacuum): from 13 min (36 atoms) to 88 min (60 atoms) on 16 vCPUs (AMD EPYC), summing to 2.2 h.", "HSE06 single point, unfinished (60 atoms, 8 k-points, spin-polarised, cell with vacuum): 5.0 h on 16 vCPUs (AMD EPYC).", "Together these used 128 vCPU-hours.", "These runs were for 4 cuts of its faces together."]}}